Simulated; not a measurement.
{"formula": "SrHfS3", "space_group": "C2/m", "property": "orbital make-up of the electronic states", "method": {"name": "r²SCAN, with Löwdin's projections of the states", "program": "our DFT code", "known_error": "In our tests on 61 crystals, our DFT code and VASP agreed within 0.05 eV on a centre and 1 point on a share nine times in ten, but another choice of orbitals often changes a share by 10 to 60% of itself, and typically moves a centre by 0.1 eV, or by 0.3 for an early metal's d and 0.7 for a metal's p."}, "notes": ["Our DFT code projects the states on free atoms' orbitals, made orthogonal by Löwdin's method, and our own script averages over energy, so counts and shares are approximate.", "A shell's centre is the mean energy of the middle 80% of its filled states, over all its element's atoms, and its marks are the means around their 10% and 90% points. Its count includes its share of the bonds, so a formally empty shell has one too.", "Energies are from the valence-band top, and states are counted down to −17 eV. A shell may have gaps between its marks, so its centre is a mean and needn't be a level. Weight in a distant band can pull a mark far out, and the centre too.", "The shares of the highest filled and the lowest empty state are means over any states that are degenerate with them. Those within 0.3 eV can differ, since a flatter band nearby can outweigh that state.", "The rest of the states lies in shells that aren't named, such as most elements' outer s, or in no orbital, as between the atoms. Most metals' empty p shells aren't projected on, so their neighbours' counts and shares take in part of that weight.", "The empty d shell of Sr is projected on for the shares, and not for the counts.", "The d shell of Sr is wide enough to take in part of the neighbours' states, so its weight in the filled states can be too high.", "These states are calculated without spin–orbit coupling, which would split Hf 5d.", "The remaining notes are on the crystal's structure and ground state.", "The gap in r²SCAN is typically 20 to 30% too narrow, by our tests."], "caution": "The crystal's structure or ground state is in some doubt; see the notes after the results.", "structure": {"cell": {"a": 15.053, "b": 3.783, "c": 8.58, "beta": 93.17}, "sites": [["Sr", "4i", 0.1065, 0, 0.4077], ["Hf", "4i", 0.3167, 0, 0.1611], ["S", "4i", 0.1498, 0, 0.0258], ["S", "4i", 0.2487, 0, 0.6739], ["S", "4i", 0.4537, 0, 0.3218]], "relaxed_in": "r²SCAN", "starting_structure": "a calculated one from the Alexandria database"}, "values": {"filled_shells": {"Hf 5d": {"electrons_per_atom": 2.5, "centre_eV": null, "lower_mark_eV": null, "upper_mark_eV": -1.4}, "S 3p": {"electrons_per_atom": 4.9, "centre_eV": -2.18, "lower_mark_eV": -3.9, "upper_mark_eV": -0.8}}, "shares_within_0.3_eV_of_the_valence_band_top_percent": {"S 3p": 93, "Hf 5d": 2, "Sr 4d": 2, "the rest": 2}, "shares_within_0.3_eV_of_the_conduction_band_bottom_percent": {"Hf 5d": 66, "Sr 4d": 13, "S 3p": 12, "the rest": 9}, "shares_of_the_highest_filled_state_percent": {"S 3p": 94, "Hf 5d": 3, "Sr 4d": 1, "the rest": 2}, "shares_of_the_lowest_empty_state_percent": {"Hf 5d": 61, "Sr 4d": 19, "S 3p": 11, "the rest": 9}}, "ground_state": {"method": "r²SCAN", "program": "our DFT code", "energy_above_hull_meV_per_atom": 60, "magnetic_order": "none"}, "notes_on_the_results": {"notes": ["Part of Hf 5d lies far down, among the s bands, which pull its lower mark down to −11.4 eV, and can pull its centre too, which comes out at −3.69 eV, so neither is given as a value.", "The remaining notes are on the crystal's structure and ground state.", "The crystal lies 60 meV per atom above another structure of this formula, one from OQMD in space group Pnma."]}, "run_times": {"this_property": ["Our DFT code, r²SCAN single point with density of states, 2 runs (10 atoms, 147 k-points, 1,575-point k-mesh for the density of states): 29 to 36 s each on 16 vCPUs (AMD EPYC).", "Of these, the runs added for the analysis of the shells (methods run: r²SCAN) used 9.6 vCPU-minutes.", "Of these, the runs added for the analysis of the band edges (methods run: r²SCAN) used 7.7 vCPU-minutes.", "A calculation may also rest on runs that weren't added for it."]}}